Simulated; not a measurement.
{"formula": "H", "space_group": "Pa-3", "property": "phonon spectrum", "method": {"name": "harmonic phonons by finite displacements in r²SCAN+rVV10", "program": "The DFT code for the forces and phonopy 4.13 for the interpolation, with our own scripts for the force constants and sums", "known_error": "In our tests of r²SCAN on insulators without moments, the highest optical frequency at Γ, without any longitudinal shift, was typically 1.3% from the measured one (91 crystals) and the entropy at 298 K 1.2% (62), with nine in ten within about 6 and 4%, but one soft polar mode was 30% too low."}, "notes": ["The force constants are from frozen waves at 15 distinct wavevectors, on a superlattice that is at least 25 Å across.", "The sums over the modes are given whether or not the crystal survives to each temperature, and leave out anharmonicity and thermal expansion.", "An element's Born charges are left out, though with three or more atoms in the cell they can raise longitudinal modes near Γ.", "The low modes, which move whole molecules or free atoms against one another, weren't tested against measurement.", "An instability between the calculated wavevectors could be missed, as could a weak one to a uniform strain.", "The Debye temperature is that of a Debye spectrum with the same mean frequency, and can lie far from the usual one, which rests on the sound waves.", "The dispersion's lines are in the reciprocal axes of the conventional cell, and run from Γ up to the wave that doubles the primitive cell. A point with * is interpolated, which is least sure for the lowest branches, and can make a real mode imaginary.", "The remaining notes are on the crystal's structure and ground state.", "In a crystal of molecules, the gap in r²SCAN+rVV10 was typically 35 to 45% narrower than by G₀W₀ in our tests."], "caution": "Some of these results are doubtful; see the notes after them.", "structure": {"cell": {"a": 4.563}, "sites": [["H", "8c", 0.047, 0.047, 0.047]], "relaxed_in": "r²SCAN+rVV10", "starting_structure": "a calculated one from the Materials Cloud three-dimensional crystals database, as copied in the data set Massive Atomic Diversity"}, "values": {"has_imaginary_modes": false, "highest_frequency_cm-1": 4417, "optical_frequencies_at_gamma_cm-1": [113, 113, 151, 151, 151, 153, 153, 153, 156, 156, 169, 197, 197, 197, 258, 258, 258, 4401, 4416, 4416, 4416], "frequencies_at_zone_boundary_cm-1": {"X": [104, 104, 107, 107, 131, 131, 142, 142, 147, 147, 172, 172, 177, 177, 184, 184, 197, 197, 230, 230, 4411, 4411, 4417, 4417], "M": [109, 109, 109, 109, 141, 141, 141, 141, 166, 166, 166, 166, 177, 177, 177, 177, 198, 198, 198, 198, 4414, 4414, 4414, 4414], "R": [109, 109, 109, 109, 113, 113, 113, 113, 153, 153, 153, 153, 190, 190, 190, 190, 191, 191, 191, 191, 4414, 4414, 4414, 4414]}, "dispersion_cm-1": {"(ζ, 0, 0)": {"ζ = 0": [0, 0, 0, 113, 113, 151, 151, 151, 153, 153, 153, 156, 156, 169, 197, 197, 197, 258, 258, 258, 4401, 4416, 4416, 4416], "ζ = 1/8*": [29, 31, 32, 116, 122, 145, 151, 151, 151, 155, 156, 157, 160, 170, 192, 196, 196, 251, 253, 255, 4402, 4416, 4416, 4417], "ζ = 1/4": [59, 60, 65, 126, 141, 141, 144, 149, 149, 151, 159, 163, 166, 171, 180, 192, 193, 236, 242, 247, 4405, 4415, 4417, 4417], "ζ = 3/8*": [84, 85, 100, 124, 126, 140, 143, 147, 148, 158, 165, 166, 172, 173, 178, 187, 190, 215, 232, 236, 4408, 4413, 4417, 4417], "ζ = 1/2": [104, 104, 107, 107, 131, 131, 142, 142, 147, 147, 172, 172, 177, 177, 184, 184, 197, 197, 230, 230, 4411, 4411, 4417, 4417]}, "(ζ, ζ, 0)": {"ζ = 0": [0, 0, 0, 113, 113, 151, 151, 151, 153, 153, 153, 156, 156, 169, 197, 197, 197, 258, 258, 258, 4401, 4416, 4416, 4416], "ζ = 1/8*": [23, 42, 58, 122, 125, 146, 148, 149, 153, 153, 157, 157, 162, 171, 191, 192, 195, 247, 250, 252, 4403, 4416, 4416, 4417], "ζ = 1/4": [56, 81, 106, 133, 137, 138, 142, 144, 149, 153, 161, 165, 166, 176, 180, 182, 189, 225, 229, 236, 4407, 4415, 4415, 4416], "ζ = 3/8*": [86, 114, 117, 120, 128, 142, 142, 144, 152, 163, 165, 168, 170, 172, 172, 184, 184, 201, 205, 215, 4411, 4414, 4414, 4416], "ζ = 1/2": [109, 109, 109, 109, 141, 141, 141, 141, 166, 166, 166, 166, 177, 177, 177, 177, 198, 198, 198, 198, 4414, 4414, 4414, 4414]}, "(ζ, ζ, ζ)": {"ζ = 0": [0, 0, 0, 113, 113, 151, 151, 151, 153, 153, 153, 156, 156, 169, 197, 197, 197, 258, 258, 258, 4401, 4416, 4416, 4416], "ζ = 1/8": [40, 40, 72, 127, 127, 148, 148, 150, 152, 152, 153, 161, 161, 173, 190, 191, 191, 244, 244, 250, 4404, 4416, 4416, 4416], "ζ = 1/4": [75, 75, 130, 130, 132, 138, 142, 142, 150, 153, 153, 165, 165, 179, 185, 185, 187, 215, 215, 230, 4408, 4415, 4415, 4416], "ζ = 3/8": [101, 101, 115, 115, 120, 122, 122, 126, 157, 157, 171, 171, 173, 185, 185, 186, 192, 197, 197, 205, 4413, 4415, 4415, 4415], "ζ = 1/2": [109, 109, 109, 109, 113, 113, 113, 113, 153, 153, 153, 153, 190, 190, 190, 190, 191, 191, 191, 191, 4414, 4414, 4414, 4414]}}, "density_of_states": {"bin_width_cm-1": 250, "percent_of_modes": [83, 0, 0, 0, 0, 0, 0, 0, 0, 0, 0, 0, 0, 0, 0, 0, 0, 17]}, "mean_frequency_cm-1": 866, "debye_temperature_of_the_mean_frequency_K": 1662, "widest_gap_cm-1": 4143, "branch_groups": [{"branches": 20, "range_cm-1": [0, 258]}, {"branches": 4, "range_cm-1": [4401, 4417]}], "zero_point_energy_meV_per_atom": 161.1, "vibrational_free_energy_meV_per_atom": {"50 K": 161, "100 K": 158, "200 K": 143, "298 K": 118, "600 K": 6, "1000 K": -192}, "vibrational_entropy_J_per_K_mol_atoms": {"50 K": 2.0, "100 K": 8.7, "200 K": 20.2, "298 K": 27.9, "600 K": 42.0, "1000 K": 52.6}, "isochoric_heat_capacity_J_per_K_mol_atoms": {"50 K": 5.4, "100 K": 13.8, "200 K": 18.6, "298 K": 19.8, "600 K": 20.5, "1000 K": 21.0}, "isochoric_specific_heat_at_298_K_J_per_g_K": 19.6, "mean_on_site_force_constant_N_per_m": {"H": 194}, "rms_displacement_along_one_axis_at_298_K_Å": {"H": 0.604}, "rms_displacement_along_one_axis_at_0_K_Å": {"H": 0.313}}, "measured": ["Measured on H (solid, P63/mmc): Debye temperature 105 K.", "Measured on H2 (solid, P63/mmc): Debye temperature 115 K (calorimetric, parahydrogen).", "Measured on H (parahydrogen, P63/mmc): Debye temperature 115 K (measured at about half the Debye temperature).", "Measured on H2 (P63/mmc): highest zone-centre phonon 4150 cm⁻¹ (coherent Raman spectroscopy of the Q1(0) vibron)."], "ground_state": {"method": "r²SCAN+rVV10", "program": "dft", "energy_above_hull_meV_per_atom": 0, "magnetic_order": "none"}, "notes_on_the_results": {"notes": ["At 298 K the displacement of H is too large for harmonic theory to hold.", "The zone's boundary is listed only where a wave doubles the cell. The softest mode there moves the atoms mostly across the wavevector."]}, "run_times": {"this_property": ["r²SCAN+rVV10 single point, 10 runs: from 3 s (8 atoms, 128 k-points) to 8 s (16 atoms, 64 k-points) on 4 vCPUs (Intel Xeon), summing to 64 s.", "r²SCAN+rVV10 single point, 60 runs: from 4 s (32 atoms, 32 k-points) to 17 s (64 atoms, 16 k-points) on 16 vCPUs, summing to 7.7 min.", "phonopy, phonon spectrum and thermal properties from given force constants (8 atoms): 2 s on 4 vCPUs (AMD EPYC).", "phonopy, phonon density of states from given force constants (8 atoms): 3 s on 4 vCPUs (AMD EPYC).", "phonopy, phonon dispersion from given force constants (8 atoms): 2 s on 4 vCPUs (AMD EPYC).", "Together these used 2.1 vCPU-hours."]}}